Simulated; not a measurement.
{"formula": "FeCo15Ni4", "space_group": "P4/mmm", "property": "relaxed structure and formation energy", "method": {"name": "r²SCAN", "program": "dft", "known_error": "On magnetic metals in our tests, it missed measured formation enthalpies by 0.08 eV per atom and volumes by 2% on average. Its competing phases and elements may have used any of our builds. Put on one zero, their energies agreed within 0.13 meV per atom in nine of ten, but about one magnetic run in fifty ended in another state."}, "notes": ["A learned potential took the relaxation's first steps, and DFT finished it. No distortion of lower symmetry was looked for, except any that an order of spins or orbitals brings, so the crystal may be unstable against one.", "The hull is built from a list of measured and predicted phases of these elements, in the same method. Most of those were relaxed by a learned potential and then loosely by DFT, which in a few left the potential's cell as it was.", "In our tests the cohesive energies of 22 transition metals missed by 0.4 eV per atom on average, and a compound carries its elements' errors in proportion.", "The states at the Fermi level are averaged over about 0.1 eV.", "A label such as Co1 counts that element's sites, in the structure's order.", "The formation energy is relative to ferromagnetic bcc Fe, ferromagnetic fcc Co (lower in r²SCAN than its usual form) and ferromagnetic fcc Ni.", "Our list of phases has no other structure of this formula, so none was compared.", "r²SCAN puts the magnetic metals Cr, Fe and Co too low in energy beside many of their compounds, so one that has been made can seem unstable, most of all where that element is among its competing phases. In our tests, the formation energies of CoSb, Co₂P, Zr₂Co, HfCo₂, FeGe, FeSi and Cr₃Si lay about 0.1 to 0.2 eV per atom above measured ones, but those of Pt's alloys with Cr or Fe (CrPt₃, FePt, FePt₃ and Fe₃Pt) lay about as far below.", "r²SCAN can give a metal moments that are too large, or that the real one lacks, and can choose the wrong order."], "structure": {"cell": {"a": 3.501, "c": 17.591}, "sites": [["Fe", "1a", 0, 0, 0], ["Co", "1c", 0.5, 0.5, 0], ["Co", "2e", 0, 0.5, 0.5], ["Co", "2h", 0.5, 0.5, 0.2019], ["Co", "2h", 0.5, 0.5, 0.4003], ["Co", "4i", 0, 0.5, 0.1033], ["Co", "4i", 0, 0.5, 0.3013], ["Ni", "2g", 0, 0, 0.201], ["Ni", "2g", 0, 0, 0.4009]], "relaxed_in": "r²SCAN", "before_relaxation": {"source": "a calculated one from the Alexandria database", "space_group": "P4/mmm", "cell": {"a": 3.529, "c": 17.58}, "sites": [["Fe", "1a", 0, 0, 0], ["Co", "1c", 0.5, 0.5, 0], ["Co", "2e", 0, 0.5, 0.5], ["Co", "2h", 0.5, 0.5, 0.2007], ["Co", "2h", 0.5, 0.5, 0.4004], ["Co", "4i", 0, 0.5, 0.1019], ["Co", "4i", 0, 0.5, 0.3006], ["Ni", "2g", 0, 0, 0.2009], ["Ni", "2g", 0, 0, 0.4003]]}}, "values": {"formation_energy_eV_per_atom": -0.002, "energy_above_hull_meV_per_atom": 37, "cohesive_energy_eV_per_atom": 4.71, "band_gap_eV": 0.0, "states_at_fermi_level_per_eV_per_atom": 0.81, "unenhanced_sommerfeld_coefficient_mJ_per_K2_per_mol_of_atoms": 1.9, "density_g_per_cm3": 9.05, "volume_Å3_per_atom": 10.78, "magnetic_order": "ferromagnetic", "kind_of_order_is_decided_in_this_method": true, "net_moment_μB_per_formula_unit": 33.33, "dimensions_of_bonding": 3, "is_polar": false, "nearest_neighbours_Å": {"Co–Ni": 2.45, "Co–Co": 2.46, "Fe–Co": 2.48}, "neighbours": {"Fe": "12 Co (4 at 2.48 and 8 at 2.52 Å) [cuboctahedron]", "Co1": "4 Fe at 2.48 Å and 8 Co at 2.52 Å [cuboctahedron]", "Co2, Co3, Co4 and Co6": "4 Ni at 2.47 to 2.48 Å and 8 Co at 2.46 to 2.48 Å [cuboctahedron]", "Co5": "2 Ni at 2.45 Å, 8 Co (2 at 2.46, 4 at 2.48 and 2 at 2.52 Å) and 2 Fe at 2.52 Å [cuboctahedron]", "Ni1 and Ni2": "12 Co at 2.45 to 2.48 Å [cuboctahedron]"}, "shortest_distances_of_other_pairs_Å": {"Ni–Ni": 3.49, "Fe–Fe": 3.5, "Fe–Ni": 3.54}, "lowest_mixture_of_other_formulas": [{"formula": "Co3Ni", "space_group": "P6_3/mmc", "share_of_atoms": 0.8, "formation_energy_eV_per_atom": -0.021, "structure_is_from": "the Materials Project"}, {"formula": "Fe3Co4", "space_group": "I4/mmm", "share_of_atoms": 0.117, "formation_energy_eV_per_atom": -0.189, "structure_is_from": "Alexandria"}, {"formula": "Co", "share_of_atoms": 0.083}], "energy_above_that_mixture_meV_per_atom": 37}, "notes_on_the_results": {"notes": ["The relaxed crystal is itself among the listed phases, one from Alexandria."]}, "run_times": {"relaxation_and_ground_state": ["The learned potential PET-OMat, first guess at the structure, which DFT may not use (20 atoms): 10 s on 4 vCPUs (AMD EPYC).", "r²SCAN single point, 2 runs (20 atoms): 17 s (50 k-points, spin-polarised) and 28 s (256 k-points, light settings) on 4 vCPUs.", "r²SCAN single point, 52 runs (spin-polarised): from 12 s (20 atoms, 256 k-points, light settings) to 10 min (40 atoms, 128 k-points, light settings) on 16 vCPUs, summing to 93 min.", "r²SCAN relaxation, 5 runs (spin-polarised): from 29 s (20 atoms, 256 k-points, 5 steps) to 2.3 min (40 atoms, 128 k-points, 6 steps) on 16 vCPUs (Intel Xeon), summing to 7.2 min.", "r²SCAN single point (20 atoms, 256 k-points, spin-polarised, light settings): 51 s on 16 vCPUs (Intel Xeon).", "r²SCAN single point with band energies (20 atoms, 968 k-points, bands at 130 k-points, spin-polarised): 98 s on 16 vCPUs (Intel Xeon).", "Together these used 27 vCPU-hours."]}}